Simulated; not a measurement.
{"formula": "Ti2MnRh", "space_group": "Fm-3m", "property": "plasma frequency and Fermi velocity", "method": {"name": "r²SCAN", "program": "The DFT code and BoltzTraP2 26.3.1", "known_error": "In our tests on 28 metals, its plasma frequencies missed the measured ones by 13% in the median and were mostly too high, most of all in the magnets Fe and FeSn, at 1.7 and 2.6 times the measured."}, "notes": ["BoltzTraP2 interpolated the bands from 5456 irreducible k-points. The sums over the Fermi surface are at 300 K, without spin–orbit coupling. The plasma frequency is Drude's, unscreened. All electrons are taken to have one mean free path λ, which isn't calculated. Correlations that make electrons heavier are left out."], "structure": {"cell": {"a": 6.047}, "sites": [["Ti", "8c", 0.25, 0.25, 0.25], ["Mn", "4a", 0, 0, 0], ["Rh", "4b", 0.5, 0.5, 0.5]], "relaxed_in": "r²SCAN", "starting_structure": "a calculated one from the Open Quantum Materials Database"}, "values": {"plasma_frequency_eV": 3.15, "rms_fermi_velocity_1e5_m_per_s": 4.66, "resistivity_times_mean_free_path_1e-16_ohm_m2": 25.1}, "ground_state": {"method": "r²SCAN", "program": "dft", "energy_above_hull_meV_per_atom": 52, "magnetic_order": "none"}, "notes_on_the_results": {"notes": ["On their own k-mesh, these sums have 0.24 states per eV and atom at the Fermi level.", "The remaining notes are on the crystal's structure and ground state.", "The crystal lies 52 meV per atom above another structure of this formula, one from OQMD in space group P4/mmm."]}, "run_times": {"this_property": ["r²SCAN single point with band energies, 9 runs (4 atoms, 9×9×9 k-mesh): from 5 s (bands at 56 k-points) to 17 s (bands at 320 k-points) on 4 vCPUs (Intel Xeon), summing to 97 s.", "r²SCAN single point with band energies, 4 runs (4 atoms, 9×9×9 k-mesh): from 7 s (bands at 2,024 k-points) to 13 s (bands at 1,819 k-points) on 16 vCPUs, summing to 39 s.", "BoltzTraP2, band interpolation and Boltzmann transport, 5 runs (4 atoms, 4 bands): from 8 s (56 irreducible k-points) to 59 s (2,024 irreducible k-points) on 4 vCPUs (AMD EPYC), summing to 98 s.", "BoltzTraP2, band interpolation and Boltzmann transport (4 atoms, 4 bands, 5,456 irreducible k-points): 5.3 min on 32 vCPUs (AMD EPYC).", "Together these used 3.2 vCPU-hours."]}}